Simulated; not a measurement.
{"property": "migration barrier of a dopant or an impurity", "host": "SiC", "host_structure": "4H", "guest": "S", "defect": "interstitial S", "charge": 0, "unpaired_electrons": 0, "choice_of_charge": "A rough first look in r²SCAN tried the charges +2, 0 and −2. This one was taken as the lowest of those over part of the gap. It needn't be the stable one at a given Fermi level.", "definition": "The highest point of the lowest path that was found on which the guest can travel without end in at least one direction, counted from the defect's lowest form (a form is a relaxed local minimum), at a fixed charge and spin. As for diffusion in equilibrium, the path needn't pass through that form, though a guest that starts there has to get out of it first. The guest may take a host atom's site while that atom stays beside it (within 3.3 Å for the lowest form, unless the path has a lower one, and about 4.7 Å on the way, or 0.3 Å more in the larger cell). It leaves out the energy to form the defect, and any trapping at others.", "method": "Plane-wave PAW DFT in our DFT code, on the host's r²SCAN lattice, with the supercell fixed and all atoms free. Forms were relaxed from many starts and joined by climbing-image elastic bands, in r²SCAN at 420 eV, in 96 sites with one mean-value k-point. The search then went on from its low forms and hops in 400 sites with one mean-value k-point. In all it took 112 relaxations and 109 bands in r²SCAN. r²SCAN's barrier is from single points on the deciding structures, at 520 eV with 2×2×2 k-points. HSE06's adds to each of those the change from r²SCAN to HSE06 in the 96-site cell, where both relaxed the forms and the bands. HSE06 had no search of its own. The barrier has no spin polarisation. Single points at 420 eV, with the searches' k-points, then tested the lowest form and the highest saddle against r²SCAN's triplet and, if that lay under 2.5 eV above, against a start with opposite spins. Warnings about magnetism can come from those. There is no zero-point, thermal, spin–orbit or added dispersion term.", "known_errors": "Against measured barriers of interstitials, r²SCAN missed 13 in covalent semiconductors, mostly silicon, by 0.11 eV on average (at worst 0.75 too low); 5 of H, Li and He in TiO₂, SnO₂ and In₂O₃ by 0.42 eV on average (at worst 1.15 too low); and 10 loosely measured ones, most in nitrides, by 0.43 eV on average (at worst 1.15 too low). HSE06 did about as well. None was of a halogen or in HfO₂, ZrO₂ or Al₂O₃, and a measured barrier can include trapping or be along a harder direction. The search can miss a lower form or path. A second one, with other random starts and twice the effort, moved 3 of 97 barriers by over 0.1 eV. VASP, on the same structures, came within 0.02 eV of 18 r²SCAN barriers of closed-shell defects in hosts with a gap, on average, and 0.11 at worst.", "migration_barrier_eV": {"r2SCAN": 1.32, "HSE06": 1.41}, "r2SCAN_barrier_is_for_travel": "within the (0 0 1) plane", "directions": {"about": "These are r²SCAN's as relaxed, and those by extent count from form A. Directions and planes are in the conventional cell, and stand for their equivalents, which together may span more dimensions than one path does. All but the lowest had a lighter search, and so are upper bounds.", "r2SCAN_barriers_by_extent_of_travel_eV": {"within the (0 0 1) plane": 1.31, "in all three dimensions": 1.78}}, "path": {"about": "Structures and energies here are r²SCAN's as relaxed, before the final single points, and energies count from form A. A letter stands for all of a form's copies by symmetry, and a hop may be taken either way. Up to five of the lowest forms are listed, with those on the path. Other atoms than those named may lie well off their sites.", "forms": {"A": {"r2SCAN_energy_eV": 0.0, "is": "S between the sites. Nearest to the guest are 1 C at 1.70 Å and 1 Si at 1.95 Å."}, "B": {"r2SCAN_energy_eV": 0.12, "is": "S between the sites. Nearest to the guest are 1 C at 1.69 Å and 1 Si at 1.97 Å."}, "C": {"r2SCAN_energy_eV": 0.19, "is": "S between the sites. Nearest to the guest are 1 C at 1.67 Å and 1 Si at 1.93 Å."}, "D": {"r2SCAN_energy_eV": 0.28, "is": "S between the sites. Nearest to the guest are 1 C at 1.68 Å and 1 Si at 1.93 Å."}, "E": {"r2SCAN_energy_eV": 0.33, "is": "S between the sites. Nearest to the guest are 1 C at 1.67 Å and 1 Si at 1.94 Å."}}, "hops": [{"hop": 1, "between": ["A", "A"], "largest_moves": "Si by 0.9 Å and S by 0.9 Å", "r2SCAN_energies_along_it_eV": [0.0, 0.49, 1.31, 0.52, 0.04], "is_the_highest": true}, {"hop": 2, "between": ["A", "E"], "largest_moves": "C by 1.0 Å and S by 0.9 Å", "r2SCAN_energies_along_it_eV": [0.0, 0.68, 0.67, 0.6, 0.31]}, {"hop": 3, "between": ["E", "E"], "largest_moves": "S by 1.2 Å", "r2SCAN_energies_along_it_eV": [0.33, 0.52, 0.32, 0.33, 0.31]}], "a_sequence_of_hops_that_repeats": [1, 2, 3, 2], "at_the_highest_saddle": "Nearest to the guest are 1 Si at 1.92 Å, 2 C at 1.93 to 1.94 Å and 2 Si at 2.37 Å."}, "r2SCAN_as_relaxed_by_sites_in_the_supercell_eV": {"96": 1.27, "400": 1.31, "96, for the larger cell's form and saddle": 1.27}, "structures": {"about": "The cells are the host's r²SCAN ones. The atoms are those within 4.5 Å of the guest, in Å from it, as r²SCAN relaxed them. The saddle needn't lie beside the lowest form.", "space_group": "P6_3mc (186)", "conventional_cell_ang": [[3.078, 0.0, 0.0], [-1.539, 2.665, 0.0], [0.0, 0.0, 10.077]], "supercell_ang": [[15.388, 0.0, 0.0], [-7.694, 13.326, 0.0], [0.0, 0.0, 20.153]], "lowest_form": ["S 0.00 0.00 0.00", "C -1.69 -0.03 -0.15", "Si 0.91 1.49 0.89", "Si -1.25 -1.71 0.67", "C 2.23 0.30 0.08", "Si -1.25 0.21 -1.97", "C 0.40 -2.53 0.04", "Si 1.96 -1.53 0.67", "Si 1.97 0.28 -1.83", "C 0.38 1.15 -2.48", "C 0.51 1.22 2.66", "Si 0.41 -2.43 -1.84", "Si -2.78 1.13 0.68", "C 0.50 3.05 0.05", "C -1.12 -1.52 2.54", "C -1.13 -1.57 -2.52", "Si 0.43 -0.62 3.16", "C 1.95 -1.51 -2.45", "Si 0.43 2.92 -1.85", "C 1.97 -1.51 2.56", "C -2.75 -2.55 0.03", "C -2.64 1.14 2.56", "C -2.72 1.16 -2.56", "C -2.63 2.90 0.04", "Si 3.67 1.18 0.70", "Si -1.10 2.05 3.19", "Si -1.10 3.81 0.68", "Si -2.67 -2.45 -1.86", "Si -2.65 -0.64 3.18", "C 3.51 -2.42 0.05", "C -4.29 0.24 0.04", "Si 0.43 -4.26 0.67", "Si -2.66 2.91 -1.87", "Si 2.04 2.08 3.28", "Si 2.04 3.90 0.68", "C 3.51 1.15 -2.49"], "highest_saddle": ["S 0.00 0.00 0.00", "Si -0.01 1.65 0.98", "C 1.93 0.10 -0.07", "C -1.93 0.10 -0.07", "Si 1.62 -1.60 0.66", "Si -1.62 -1.60 0.66", "C 0.00 -2.50 0.04", "Si 1.62 0.26 -1.90", "Si -1.62 0.26 -1.90", "C 0.00 1.17 -2.47", "C 0.00 1.26 2.72", "Si 0.00 -2.41 -1.85", "C 0.00 3.13 0.04", "Si 0.00 -0.61 3.15", "C 1.54 -1.52 -2.50", "C -1.55 -1.52 -2.50", "C 1.54 -1.49 2.55", "C -1.55 -1.49 2.55", "Si 3.16 1.17 0.68", "Si -3.17 1.17 0.68", "Si 0.00 2.95 -1.87", "C 3.13 -2.47 0.04", "C -3.14 -2.47 0.04", "C 3.11 1.18 -2.52", "C -3.12 1.18 -2.52", "C 3.08 1.18 2.58", "Si 1.59 2.10 3.26", "C -3.09 1.18 2.58", "Si -1.60 2.10 3.26", "C 3.08 2.95 0.05", "C -3.09 2.95 0.05", "Si 1.59 3.91 0.68", "Si -1.60 3.91 0.68", "Si 0.00 -4.23 0.67", "Si 3.08 -2.40 -1.85", "Si -3.09 -2.40 -1.85", "Si 3.08 -0.60 3.19", "Si -3.09 -0.60 3.19"]}, "warnings_in_any_run_including_those_set_aside": {"cutoff_below_recommended": "The cutoff of 420 eV is below the recommended 500 eV.", "lost_moment": "An atom or the cell lost its initial magnetic moment.", "neb_end_point": "The last end point has a residual force of 0.0538 eV/Å, so the barrier from this end point is underestimated.", "barrier_in_doubt": "The path is highest at an end point, so it has no barrier, to the accuracy of force_tolerance."}, "run_times": ["a first look at one charge, with several r²SCAN relaxations side by side, in our DFT code (97 atoms): 158 s on 16 vCPUs (AMD EPYC).", "a stretch of the search, which is many r²SCAN relaxations and elastic bands, in our DFT code, 3 runs (97 to 401 atoms): 2,589 to 6,557 s each on 16 vCPUs (AMD EPYC).", "r²SCAN single point, in our DFT code, 2 runs (97 atoms): 13 to 15 s each on 16 vCPUs (AMD EPYC).", "r²SCAN single point, at the higher cutoff and on the finer mesh, in our DFT code, 5 runs (401 atoms): 262 to 321 s each on 16 vCPUs (AMD EPYC).", "relaxations in r²SCAN and then in HSE06, in our DFT code, 3 runs (97 atoms): 48 to 62 s each on 16 vCPUs (AMD EPYC).", "elastic bands in r²SCAN and then in HSE06, with their ends' relaxations, in our DFT code, 2 runs (97 atoms): 195 to 245 s each on 16 vCPUs (AMD EPYC).", "HSE06 single point, in our DFT code (97 atoms): 36 s on 16 vCPUs (AMD EPYC).", "r²SCAN single points that test a closed shell against spin-polarised states, in our DFT code (401 atoms): 625 s on 16 vCPUs (AMD EPYC).", "r²SCAN and HSE06 single points that test a closed shell against spin-polarised states, in our DFT code, 2 runs (97 atoms): 204 to 216 s each on 16 vCPUs (AMD EPYC)."]}